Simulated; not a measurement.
{"series": "A molecule breaks one of a surface atom's bonds (the etchant: HF; the proton's relay: H₂O; the surface: Ge(111), with one H on each top Ge atom; the site: 1; the bond: to *Ge (a back bond); the atom's bonds to the solid: 1; the added atom: Ge)", "what_changes": "the atom's end groups", "about": "These values are gathered from the members' own records, and the series may have further members that aren't given here. A pair of members is compared in the methods that have both. The methods disagree on it if two put it in opposite orders, each by more than any stated margin, and it's otherwise too close to tell if one is within that margin. Signs are counted likewise. A percentage is null where the mean size is within the margin. Agreement between methods doesn't show that they're right.", "quantities": [{"quantity": "the barrier from the lowest earlier minimum on the surface to the saddle, in eV"}, {"quantity": "the largest rise on the whole way from the reactants to the products, any desorption included, in eV"}, {"quantity": "the saddle's energy from the gas, in eV"}, {"quantity": "the adsorption energy, in eV", "methods_and_checks": ["Plane-wave PAW DFT on slabs in VASP 6.6.1, with no zero-point terms. A learned potential proposed the structures, r²SCAN+rVV10 converged them, and any other method is a single point on those. Where 17 saddles from the same search were set against experiments, mostly for small molecules on silicon and metals, r²SCAN+rVV10's energy from the gas was off by 0.38 eV on average (70% of their mean size), and too low in 16. Against seven measured activation energies of eliminations from silanes, halodisilanes and germanes in the gas, r²SCAN+rVV10 with zero-point terms was off by 0.18 eV on average (8%), and missed our mark on the changes between like reactions (0.28 eV off, or about 100% of their mean size). On those molecules ωB97M-V (7%) and CCSD(T) (5%) met our marks. The highest step of one atom's removal didn't predict the measured activation energies of eight whole etches of Si and SiO₂, and missed our mark. Three of those, all by halogens or their atoms, had a stage for which no path to a stable product was found, and the other five were off by 0.8 eV on average (about 80%). These checks, and any counts of repeated searches, are from calculations in our DFT code, another code. The quickest 26 of 28 steps that were searched afresh in both codes had the same sort of outcome, though in one a search found only a part of the path. Their r²SCAN+rVV10 barriers and other energies differed by a mean 0.018 eV (under 2%), and by at most 0.05 eV but for two reaction energies (0.13 and 0.28 eV), whose searches probably found different products. The other 2 weren't compared. RPBE has no dispersion term, so can put a state that dispersion binds, as it does a large adsorbed molecule, far too high. The methods' agreement is therefore also counted without it. A value “on a cluster” is a hybrid's on the slab, corrected to the named method on a cluster that is cut from it, and so isn't independent of that hybrid's."], "members": [{"member": "Br₃", "note": "Its own record lists a doubt.", "r²SCAN+rVV10": -0.9, "HSE06-D3(BJ)": -0.78, "rev-vdW-DF2": -0.84, "RPBE": -0.27, "ωB97M-V on a cluster": -0.72}, {"member": "Cl₃", "r²SCAN+rVV10": -0.91, "HSE06-D3(BJ)": -0.78, "rev-vdW-DF2": -0.85, "RPBE": -0.27, "ωB97M-V on a cluster": -0.72}, {"member": "H(OH)₂", "r²SCAN+rVV10": -1.21, "HSE06-D3(BJ)": -1.1, "rev-vdW-DF2": -1.12, "RPBE": -0.62, "ωB97M-V on a cluster": -1.02}, {"member": "HCl₂", "note": "Its own record lists a doubt.", "r²SCAN+rVV10": -0.89, "HSE06-D3(BJ)": -0.8, "rev-vdW-DF2": -0.83, "RPBE": -0.38, "ωB97M-V on a cluster": -0.74}, {"member": "HF₂", "note": "Its own record lists a doubt.", "r²SCAN+rVV10": -1.03, "HSE06-D3(BJ)": -0.84, "rev-vdW-DF2": -0.89, "RPBE": -0.23, "ωB97M-V on a cluster": -0.86}, {"member": "H₂(OH)", "r²SCAN+rVV10": -1.08, "HSE06-D3(BJ)": -1.0, "rev-vdW-DF2": -1.01, "RPBE": -0.49, "ωB97M-V on a cluster": -0.93}, {"member": "H₂Cl", "note": "Its own record lists a doubt.", "r²SCAN+rVV10": -0.83, "HSE06-D3(BJ)": -0.76, "rev-vdW-DF2": -0.78, "RPBE": -0.38, "ωB97M-V on a cluster": -0.71}, {"member": "H₂F", "note": "Its own record lists a doubt.", "r²SCAN+rVV10": -1.01, "HSE06-D3(BJ)": -0.91, "rev-vdW-DF2": -0.92, "RPBE": -0.35, "ωB97M-V on a cluster": -0.86}, {"member": "H₃", "r²SCAN+rVV10": -0.75, "CCSD(T) on a cluster": -0.61, "HSE06-D3(BJ)": -0.69, "rev-vdW-DF2": -0.68, "RPBE": -0.23, "ωB97M-V on a cluster": -0.64}], "agreement": {"margin": 0.03, "all methods but RPBE and ωB97M-V on a cluster and CCSD(T) on a cluster": {"on_each_member's_sign": {"agree": 9, "disagree": 0}, "on_each_pair's_order": {"agree": 30, "disagree": 0, "too_close_to_tell": 6}}, "all methods": {"on_each_member's_sign": {"agree": 9, "disagree": 0}, "on_each_pair's_order": {"agree": 22, "disagree": 6, "too_close_to_tell": 8}}, "HSE06-D3(BJ) against r²SCAN+rVV10": {"on_each_member's_sign": {"agree": 9, "disagree": 0}, "on_each_pair's_order": {"agree": 30, "disagree": 0, "too_close_to_tell": 6}, "mean_difference": 0.106, "mean_absolute_difference_as_percent_of_the_mean_size": 11.0, "mean_absolute_difference_in_changes_between_members_as_percent_of_their_mean_size": 26.8}, "rev-vdW-DF2 against r²SCAN+rVV10": {"on_each_member's_sign": {"agree": 9, "disagree": 0}, "on_each_pair's_order": {"agree": 32, "disagree": 0, "too_close_to_tell": 4}, "mean_difference": 0.0767, "mean_absolute_difference_as_percent_of_the_mean_size": 8.0, "mean_absolute_difference_in_changes_between_members_as_percent_of_their_mean_size": 17.4}, "RPBE against r²SCAN+rVV10": {"on_each_member's_sign": {"agree": 9, "disagree": 0}, "on_each_pair's_order": {"agree": 22, "disagree": 6, "too_close_to_tell": 8}, "mean_difference": 0.599, "mean_absolute_difference_as_percent_of_the_mean_size": 62.6, "mean_absolute_difference_in_changes_between_members_as_percent_of_their_mean_size": 71.5}, "ωB97M-V on a cluster against r²SCAN+rVV10": {"on_each_member's_sign": {"agree": 9, "disagree": 0}, "on_each_pair's_order": {"agree": 29, "disagree": 0, "too_close_to_tell": 7}, "mean_difference": 0.157, "mean_absolute_difference_as_percent_of_the_mean_size": 16.4, "mean_absolute_difference_in_changes_between_members_as_percent_of_their_mean_size": 20.5}}}, {"quantity": "the reaction energy, in eV", "methods_and_checks": ["Plane-wave PAW DFT on slabs in VASP 6.6.1, with no zero-point terms. A learned potential proposed the structures, r²SCAN+rVV10 converged them, and any other method is a single point on those. Where 17 saddles from the same search were set against experiments, mostly for small molecules on silicon and metals, r²SCAN+rVV10's energy from the gas was off by 0.38 eV on average (70% of their mean size), and too low in 16. Against seven measured activation energies of eliminations from silanes, halodisilanes and germanes in the gas, r²SCAN+rVV10 with zero-point terms was off by 0.18 eV on average (8%), and missed our mark on the changes between like reactions (0.28 eV off, or about 100% of their mean size). On those molecules ωB97M-V (7%) and CCSD(T) (5%) met our marks. The highest step of one atom's removal didn't predict the measured activation energies of eight whole etches of Si and SiO₂, and missed our mark. Three of those, all by halogens or their atoms, had a stage for which no path to a stable product was found, and the other five were off by 0.8 eV on average (about 80%). These checks, and any counts of repeated searches, are from calculations in our DFT code, another code. The quickest 26 of 28 steps that were searched afresh in both codes had the same sort of outcome, though in one a search found only a part of the path. Their r²SCAN+rVV10 barriers and other energies differed by a mean 0.018 eV (under 2%), and by at most 0.05 eV but for two reaction energies (0.13 and 0.28 eV), whose searches probably found different products. The other 2 weren't compared. RPBE has no dispersion term, so can put a state that dispersion binds, as it does a large adsorbed molecule, far too high. The methods' agreement is therefore also counted without it. A value “on a cluster” is a hybrid's on the slab, corrected to the named method on a cluster that is cut from it, and so isn't independent of that hybrid's."], "members": [{"member": "Br₃", "note": "Its own record lists a doubt.", "r²SCAN+rVV10": 0.52, "HSE06-D3(BJ)": 0.94, "rev-vdW-DF2": 0.66, "RPBE": -0.09, "ωB97M-V on a cluster": 0.7}, {"member": "Cl₃", "r²SCAN+rVV10": 0.48, "HSE06-D3(BJ)": 0.82, "rev-vdW-DF2": 0.62, "RPBE": -0.01, "ωB97M-V on a cluster": 0.62}, {"member": "H(OH)₂", "r²SCAN+rVV10": -0.09, "HSE06-D3(BJ)": 0.11, "rev-vdW-DF2": 0.0, "RPBE": -0.37, "ωB97M-V on a cluster": -0.05}, {"member": "HCl₂", "note": "Its own record lists a doubt.", "r²SCAN+rVV10": 0.21, "HSE06-D3(BJ)": 0.52, "rev-vdW-DF2": 0.31, "RPBE": -0.19, "ωB97M-V on a cluster": 0.33}, {"member": "HF₂", "note": "Its own record lists a doubt.", "r²SCAN+rVV10": 0.08, "HSE06-D3(BJ)": 0.25, "rev-vdW-DF2": 0.15, "RPBE": -0.14, "ωB97M-V on a cluster": 0.1}, {"member": "H₂(OH)", "r²SCAN+rVV10": -0.08, "HSE06-D3(BJ)": 0.13, "rev-vdW-DF2": -0.03, "RPBE": -0.33, "ωB97M-V on a cluster": -0.05}, {"member": "H₂Cl", "note": "Its own record lists a doubt.", "r²SCAN+rVV10": 0.09, "HSE06-D3(BJ)": 0.35, "rev-vdW-DF2": 0.15, "RPBE": -0.2, "ωB97M-V on a cluster": 0.17}, {"member": "H₂F", "note": "Its own record lists a doubt.", "r²SCAN+rVV10": -0.04, "HSE06-D3(BJ)": 0.15, "rev-vdW-DF2": 0.01, "RPBE": -0.25, "ωB97M-V on a cluster": -0.01}, {"member": "H₃", "r²SCAN+rVV10": 0.11, "CCSD(T) on a cluster": 0.23, "HSE06-D3(BJ)": 0.33, "rev-vdW-DF2": 0.14, "RPBE": -0.09, "ωB97M-V on a cluster": 0.16}], "agreement": {"margin": 0.03, "all methods but RPBE and ωB97M-V on a cluster and CCSD(T) on a cluster": {"on_each_member's_sign": {"agree": 6, "disagree": 3}, "on_each_pair's_order": {"agree": 30, "disagree": 0, "too_close_to_tell": 6}}, "all methods": {"on_each_member's_sign": {"agree": 0, "disagree": 8, "too_close_to_tell": 1}, "on_each_pair's_order": {"agree": 25, "disagree": 4, "too_close_to_tell": 7}}, "HSE06-D3(BJ) against r²SCAN+rVV10": {"on_each_member's_sign": {"agree": 6, "disagree": 3}, "on_each_pair's_order": {"agree": 31, "disagree": 0, "too_close_to_tell": 5}, "mean_difference": 0.258, "mean_absolute_difference_as_percent_of_the_mean_size": 136.5, "mean_absolute_difference_in_changes_between_members_as_percent_of_their_mean_size": 37.0}, "rev-vdW-DF2 against r²SCAN+rVV10": {"on_each_member's_sign": {"agree": 6, "disagree": 0, "too_close_to_tell": 3}, "on_each_pair's_order": {"agree": 31, "disagree": 0, "too_close_to_tell": 5}, "mean_difference": 0.0811, "mean_absolute_difference_as_percent_of_the_mean_size": 42.9, "mean_absolute_difference_in_changes_between_members_as_percent_of_their_mean_size": 18.1}, "RPBE against r²SCAN+rVV10": {"on_each_member's_sign": {"agree": 3, "disagree": 5, "too_close_to_tell": 1}, "on_each_pair's_order": {"agree": 27, "disagree": 3, "too_close_to_tell": 6}, "mean_difference": -0.328, "mean_absolute_difference_as_percent_of_the_mean_size": 173.5, "mean_absolute_difference_in_changes_between_members_as_percent_of_their_mean_size": 61.9}, "ωB97M-V on a cluster against r²SCAN+rVV10": {"on_each_member's_sign": {"agree": 8, "disagree": 0, "too_close_to_tell": 1}, "on_each_pair's_order": {"agree": 32, "disagree": 0, "too_close_to_tell": 4}, "mean_difference": 0.0767, "mean_absolute_difference_as_percent_of_the_mean_size": 40.6, "mean_absolute_difference_in_changes_between_members_as_percent_of_their_mean_size": 25.6}}}]}